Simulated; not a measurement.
{"formula": "Sr2Rh3As4", "space_group": "P4mm", "property": "relaxed structure and formation energy", "method": {"name": "r²SCAN", "program": "dft", "known_error": "On compounds other than oxides and halides in our tests, it missed measured formation enthalpies by 0.06 eV per atom and volumes by 1.6% on average. Its competing phases and elements may have used any of our builds. Put on one zero, their energies agreed within 0.13 meV per atom in nine of ten, but about one magnetic run in fifty ended in another state."}, "notes": ["A learned potential took the relaxation's first steps, and DFT finished it. No distortion of lower symmetry was looked for, except any that an order of spins or orbitals brings, so the crystal may be unstable against one.", "The hull is built from a list of measured and predicted phases of these elements, in the same method. Most of those were relaxed by a learned potential and then loosely by DFT, which in a few left the potential's cell as it was.", "In our tests the cohesive energies of 22 transition metals missed by 0.4 eV per atom on average, and a compound carries its elements' errors in proportion.", "The states at the Fermi level are averaged over about 0.1 eV.", "A label such as Sr1 counts that element's sites, in the structure's order.", "The formation energy is relative to fcc Sr (ferromagnetic in r²SCAN, unlike the real metal; the moments lower that metal by about 8 meV per Sr atom), fcc Rh and black As (not its usual form).", "Our list of phases has no other structure of this formula, so none was compared."], "values": {"formation_energy_eV_per_atom": -0.858, "energy_above_hull_meV_per_atom": 55, "cohesive_energy_eV_per_atom": 4.35, "band_gap_eV": 0.0, "states_at_fermi_level_per_eV_per_atom": 0.45, "unenhanced_sommerfeld_coefficient_mJ_per_K2_per_mol_of_atoms": 1.05, "density_g_per_cm3": 7.11, "volume_Å3_per_atom": 20.34, "magnetic_order": "none", "dimensions_of_bonding": 3, "is_polar": true, "nearest_neighbours_Å": {"Rh–As": 2.45, "Sr–As": 3.17}, "neighbours": {"Sr1": "8 As (4 at 3.17 and 4 at 3.34 Å)", "Sr2": "8 As (4 at 3.22 and 4 at 3.30 Å) and 4 Rh at 3.24 Å [1 more As at 3.91 Å]", "Rh1": "5 As (4 at 2.45 and 1 at 2.49 Å) [distorted RhAs₅ square pyramid]", "Rh2": "4 As (2 at 2.47 and 2 at 2.54 Å) and 4 Rh at 2.98 Å [RhAs₄ tetrahedron, angles 107 to 117°]", "As1": "5 Rh (1 at 2.49 and 4 at 2.54 Å) and 4 Sr at 3.22 Å", "As2": "4 Rh at 2.47 Å and 4 Sr at 3.34 Å", "As3": "2 Rh at 2.45 Å (118° apart) and 4 Sr (2 at 3.17 and 2 at 3.30 Å)"}, "lowest_mixture_of_other_formulas": [{"formula": "SrRh2As2", "space_group": "I4/mmm", "share_of_atoms": 0.741, "formation_energy_eV_per_atom": -0.89, "structure_is_from": "the Materials Project"}, {"formula": "SrAs", "space_group": "P-62m", "share_of_atoms": 0.148, "formation_energy_eV_per_atom": -1.291, "structure_is_from": "the Materials Project"}, {"formula": "RhAs2", "space_group": "P2_1/c", "share_of_atoms": 0.111, "formation_energy_eV_per_atom": -0.568, "structure_is_from": "the Materials Project"}], "energy_above_that_mixture_meV_per_atom": 55}, "structure": {"cell": {"a": 4.211, "c": 10.326}, "sites": [["Sr", "1a", 0, 0, 0], ["Sr", "1b", 0.5, 0.5, 0.4757], ["Rh", "1a", 0, 0, 0.3521], ["Rh", "2c", 0.5, 0, 0.7301], ["As", "1a", 0, 0, 0.5933], ["As", "1b", 0.5, 0.5, 0.8543], ["As", "2c", 0.5, 0, 0.2301]], "relaxed_in": "r²SCAN", "before_relaxation": {"source": "a calculated one, made by putting other elements into a structure from the Materials Project or the Crystallography Open Database and relaxing it with the learned potential PET-OMat", "space_group": "P4mm", "cell": {"a": 4.229, "c": 10.403}, "sites": [["Sr", "1a", 0, 0, 0], ["Sr", "1b", 0.5, 0.5, 0.4728], ["Rh", "1a", 0, 0, 0.3505], ["Rh", "2c", 0.5, 0, 0.7311], ["As", "1a", 0, 0, 0.5954], ["As", "1b", 0.5, 0.5, 0.8576], ["As", "2c", 0.5, 0, 0.2269]]}}, "notes_on_the_results": {"notes": ["Through its 8 As, Sr1 shares faces with 4 Sr and 1 Rh, edges with 4 Sr and 4 Rh, and corners with 4 Sr and 12 Rh. Through its 8 As, Sr2 shares faces with 4 Sr and 4 Rh, edges with 4 Sr and 4 Rh, and corners with 4 Sr and 8 Rh. Through its 5 As, Rh1 shares faces with 5 Sr, and corners with 4 Sr and 8 Rh (Rh–As–Rh 118 to 124°). Through its 4 As, Rh2 shares edges with 4 Sr and 4 Rh, and corners with 8 Sr and 6 Rh (Rh–As–Rh 112 to 124°).", "No lower state came from starting with parallel or opposed spins. The first, coarse run had moments, which died in the relaxation."]}, "run_times": {"relaxation_and_ground_state": ["The learned potential PET-MAD, first guess at the structure, which DFT may not use (9 atoms): 12 s on 4 vCPUs (Intel Xeon).", "r²SCAN single point, 10 runs: from 5 s (9 atoms, 196 k-points, light settings) to 42 s (18 atoms, 98 k-points, spin-polarised, light settings) on 4 vCPUs, summing to 3.0 min.", "r²SCAN single point, 2 runs (18 atoms, spin-polarised, light settings): 15 s (100 k-points) and 34 s (108 k-points) on 16 vCPUs.", "r²SCAN relaxation, 2 runs (9 atoms, 200 k-points, spin-polarised, 5 steps): 78 s to 2.0 min each on 4 vCPUs (Intel Xeon).", "r²SCAN single point with band energies (9 atoms, 256 k-points, bands at 126 k-points): 22 s on 4 vCPUs (Intel Xeon 6975P-C).", "Together these used 41 vCPU-minutes."]}}